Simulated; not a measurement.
{"formula": "CsTl2LaCl6", "space_group": "R3", "property": "effective masses", "method": {"name": "r²SCAN+rVV10 without spin–orbit coupling or phonons, as the bare bands' conductivity masses, averaged over each edge's carriers at 300 K", "program": "The DFT code and BoltzTraP2 26.3.1"}, "notes": ["A carrier's mass is the harmonic mean over directions.", "The distance to the next band is the least at one k-point, among the states within 0.1 eV of the edge.", "A density-of-states mass gives the effective density of states at 300 K, and can lie under the conductivity mass where a band isn't parabolic.", "Spin–orbit coupling on its heavy atoms can change the masses markedly.", "Coordinates of k are in the reciprocal axes of the conventional cell.", "The remaining notes are on the crystal's structure and ground state.", "Without spin–orbit coupling, the gap in r²SCAN+rVV10 of a halide of Tl or Pb is typically about 10% too narrow.", "With spin–orbit coupling a gap in r²SCAN+rVV10 is usually too narrow, so it needn't be nearer the real one than the gap without."], "caution": "Some of these results are doubtful; see the notes after them.", "structure": {"cell": {"a": 8.113, "c": 18.8}, "sites": [["Cs", "3a", 0, 0, 0], ["Tl", "3a", 0, 0, 0.2286], ["Tl", "3a", 0, 0, 0.75], ["La", "3a", 0, 0, 0.5279], ["Cl", "9b", 0.0577, 0.713, 0.124], ["Cl", "9b", 0.0933, 0.3913, 0.2937]], "relaxed_in": "r²SCAN+rVV10", "starting_structure": "a calculated one from the Alexandria database"}, "values": {"electron_mass_mₑ": 31, "electron_masses_by_direction_mₑ": {"in the ab plane": 31, "along c": 31}, "electron_density_of_states_mass_mₑ": 20, "effective_density_of_conduction_states_at_300_K_per_cm3": 2.3e+21, "conduction_bottom_at": "zone-boundary point k = (0, 0.5, 1)", "distance_to_the_next_conduction_band_eV": 0.05, "hole_mass_mₑ": 3.1, "hole_masses_by_direction_mₑ": {"in the ab plane": 2.4, "along c": 7.5}, "hole_density_of_states_mass_mₑ": 2.7, "effective_density_of_valence_states_at_300_K_per_cm3": 1.1e+20, "valence_top_at": "Γ", "distance_to_the_next_valence_band_eV": 0.36}, "ground_state": {"method": "r²SCAN+rVV10", "program": "dft", "energy_above_hull_meV_per_atom": 85, "magnetic_order": "none"}, "notes_on_the_results": {"notes": ["The remaining notes are on the crystal's structure and ground state.", "The crystal's relaxation moved far from the starting structure."], "on_the_method": {"known_error": "We have no test on bands as narrow as its electrons' and holes', whose masses depend strongly on the functional, and whose real carriers often hop as small polarons."}}, "run_times": {"this_property": ["r²SCAN+rVV10 single point with band energies, 2 runs (10 atoms, 3×3×3 k-mesh): 11 s (bands at 1 k-point) and 25 s (bands at 30 k-points) on 4 vCPUs (Intel Xeon).", "r²SCAN+rVV10 single point with band energies, 3 runs (10 atoms, 3×3×3 k-mesh): from 7 s (bands at 121 k-points) to 15 s (bands at 320 k-points) on 16 vCPUs (AMD EPYC), summing to 36 s.", "BoltzTraP2, band interpolation and Boltzmann transport (10 atoms, 10 bands, 111 irreducible k-points): 5 s on 4 vCPUs (AMD EPYC).", "Together these used 12 vCPU-minutes."]}}